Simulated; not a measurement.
{"material": "amorphous Al₀.₅Si₀.₅O₁.₀₇N₀.₄₆ on 4H-SiC", "family": "amorphous insulators on GaN and silicon carbide", "design": {"channel": "4H-SiC", "host": "Al", "guest": "Si", "share": 0.5, "nitrogen": 0.3}, "what": "one periodic stack of amorphous Al₀.₅Si₀.₅O₁.₀₇N₀.₄₆ and 4H-SiC(0001), with two interfaces", "formula": "Al24C120H24N26O57Si144", "method": "Quenched from the melt with the learned potential PET-MAD, and partly relaxed in r²SCAN with the channel's inner planes held. The barriers use this stack's line-up, HSE06 edges for the channel, and dielectric-dependent PBE0 edges for the vibrating glass. The channel is two mirrored halves, whose backs are capped with hydrogen and face each other across a gap.", "check_against_measurements": {"summary": "Barriers for holes were compared with 18 photoemission values from three groups, mostly of simple oxides on GaN. A change of insulator within one group's values was 0.63 eV off, against 1.03 eV for predicting no change, but among the metal oxides alone it was hardly better than predicting no change. Barriers for electrons failed the same check (1.6 eV off, no better than no change), and oxynitrides, the interface's own dipole and the other properties are unchecked.", "properties": {"barrier for holes": {"bar": "missed, with an error in a change of 0.63 eV, where 0.5 was allowed and predicting no change gives 1.03", "least_change_taken_as_resolved": "0.65 eV"}}, "failed": {"barrier for electrons": "an error in a change of 1.63 eV, against a bar of 0.50 and 1.60 for predicting no change"}}, "known_limit": "Against 12 measured cases on GaN and SiC, ten of this method's conduction edges were within about 0.8 eV, as often high as low. MgO's was about 3 eV too low, and that of an oxide of Al and Ti 1.5 eV too high. So a change in the barrier for electrons between insulators was no better than predicting none.", "caveats": ["By our own rule, a cell is partly crystallised if its cations' strongest Bragg peak is over half a perfect crystal's. Glassy ones have 0.15 to 0.4 of it, and some lie between.", "The hybrid's gaps of these glasses can miss those of real films by about 2 eV either way. Silica's is 9.9 eV against a measured 8.9 (Afanas'ev and Stesmans, 2000), and MgO's barriers on GaN are 2.3 eV for holes and 0.1 for electrons, against a measured 1.2 and 2.8 (Supardan and colleagues, 2019)."], "against_photoemission": "This very pair wasn't compared. In the check's Al₂O₃ on 4H-SiC, the insulator's conduction edge over the channel's valence edge is 0.82 eV below one group's measured value, and the barrier for holes is 0.71 eV above one group's measured value. In the check's Al₂Hf₂O₇ on 4H-SiC, the insulator's conduction edge over the channel's valence edge is 0.24 eV below one group's measured value, and the barrier for holes is 1.01 eV above one group's measured value. In the check's SiO₂ on 4H-SiC, the insulator's conduction edge over the channel's valence edge is 0.13 eV above one group's measured value, and the barrier for holes is 0.88 eV above one group's measured value. Nitrogen moves the valence edge, and this design may miss by another amount.", "quench_ps": 13.8, "partly_crystallised": false, "strongest_bragg_peak_of_the_cations": 0.253, "barriers_ev": {"electrons": 1.231, "holes": 2.045}, "r2scan_gap_at_one_k_point_ev": 2.457, "largest_force_left_ev_angstrom": 0.109, "structure_from_learned_potential": {"lattice_angstrom": [[9.228, 5.328, 0.0], [-9.228, 5.328, 0.0], [0.0, 0.0, 46.292]], "sites_fractional": [["Si", 0.0081, 0.5008, 0.594], ["Si", 0.1723, 0.8355, 0.5927], ["Si", 0.0115, 0.0045, 0.5911], ["Si", 0.1683, 0.3322, 0.5932], ["Si", 0.3372, 0.6687, 0.591], ["Si", 0.3381, 0.1754, 0.5915], ["Si", 0.5097, 0.5086, 0.5911], ["Si", 0.6752, 0.8391, 0.5926], ["Si", 0.5015, 0.001, 0.593], ["Si", 0.6651, 0.335, 0.5941], ["Si", 0.8428, 0.6703, 0.5897], ["Si", 0.8333, 0.1637, 0.5931], ["C", 0.1705, 0.668, 0.5777], ["C", 0.3364, 0.0047, 0.5793], ["C", 0.1725, 0.1717, 0.5773], ["C", 0.3373, 0.5016, 0.579], ["C", 0.5059, 0.836, 0.5789], ["C", 0.5054, 0.3391, 0.5777], ["C", 0.6754, 0.6738, 0.5781], ["C", 0.8396, 0.0026, 0.5785], ["C", 0.6682, 0.1694, 0.5801], ["C", 0.8371, 0.4988, 0.58], ["C", 0.0068, 0.8354, 0.5778], ["C", 0.0004, 0.3325, 0.5796], ["Si", 0.167, 0.6666, 0.5376], ["Si", 0.3335, 0.0006, 0.5381], ["Si", 0.1677, 0.1679, 0.5373], ["Si", 0.3334, 0.4997, 0.5379], ["Si", 0.5011, 0.8339, 0.5378], ["Si", 0.5008, 0.3341, 0.5374], ["Si", 0.668, 0.6682, 0.5373], ["Si", 0.8342, 0.0005, 0.5378], ["Si", 0.6668, 0.1675, 0.5384], ["Si", 0.8339, 0.499, 0.5382], ["Si", 0.0014, 0.8337, 0.5373], ["Si", 0.9998, 0.3332, 0.5384], ["C", 0.1667, 0.5, 0.5241], ["C", 0.3333, 0.8333, 0.5241], ["C", 0.1667, 1.0, 0.5241], ["C", 0.3333, 0.3333, 0.5241], ["C", 0.5, 0.6667, 0.5241], ["C", 0.5, 0.1667, 0.5241], ["C", 0.6667, 0.5, 0.5241], ["C", 0.8333, 0.8333, 0.5241], ["C", 0.6667, 1.0, 0.5241], ["C", 0.8333, 0.3333, 0.5241], ["C", 0.0, 0.6667, 0.5241], ["C", 0.0, 0.1667, 0.5241], ["Si", 0.1667, 0.5, 0.4832], ["Si", 0.3333, 0.8333, 0.4832], ["Si", 0.1667, 1.0, 0.4832], ["Si", 0.3333, 0.3333, 0.4832], ["Si", 0.5, 0.6667, 0.4832], ["Si", 0.5, 0.1667, 0.4832], ["Si", 0.6667, 0.5, 0.4832], ["Si", 0.8333, 0.8333, 0.4832], ["Si", 0.6667, 1.0, 0.4832], ["Si", 0.8333, 0.3333, 0.4832], ["Si", 0.0, 0.6667, 0.4832], ["Si", 0.0, 0.1667, 0.4832], ["C", 0.1667, 0.6667, 0.4696], ["C", 0.3333, 0.0, 0.4696], ["C", 0.1667, 0.1667, 0.4696], ["C", 0.3333, 0.5, 0.4696], ["C", 0.5, 0.8333, 0.4696], ["C", 0.5, 0.3333, 0.4696], ["C", 0.6667, 0.6667, 0.4696], ["C", 0.8333, 0.0, 0.4696], ["C", 0.6667, 0.1667, 0.4696], ["C", 0.8333, 0.5, 0.4696], ["C", 0.0, 0.8333, 0.4696], ["C", 0.0, 0.3333, 0.4696], ["Si", 0.1667, 0.6667, 0.4288], ["Si", 0.3333, 0.0, 0.4288], ["Si", 0.1667, 0.1667, 0.4288], ["Si", 0.3333, 0.5, 0.4288], ["Si", 0.5, 0.8333, 0.4288], ["Si", 0.5, 0.3333, 0.4288], ["Si", 0.6667, 0.6667, 0.4288], ["Si", 0.8333, 0.0, 0.4288], ["Si", 0.6667, 0.1667, 0.4288], ["Si", 0.8333, 0.5, 0.4288], ["Si", 0.0, 0.8333, 0.4288], ["Si", 0.0, 0.3333, 0.4288], ["C", 1.0, 0.5, 0.4153], ["C", 0.1667, 0.8333, 0.4153], ["C", 0.0, 0.0, 0.4153], ["C", 0.1667, 0.3333, 0.4153], ["C", 0.3333, 0.6667, 0.4153], ["C", 0.3333, 0.1667, 0.4153], ["C", 0.5, 0.5, 0.4153], ["C", 0.6667, 0.8333, 0.4153], ["C", 0.5, 1.0, 0.4153], ["C", 0.6667, 0.3333, 0.4153], ["C", 0.8333, 0.6667, 0.4153], ["C", 0.8333, 0.1667, 0.4153], ["Si", 1.0, 0.5, 0.3744], ["Si", 0.1667, 0.8333, 0.3744], ["Si", 0.0, 0.0, 0.3744], ["Si", 0.1667, 0.3333, 0.3744], ["Si", 0.3333, 0.6667, 0.3744], ["Si", 0.3333, 0.1667, 0.3744], ["Si", 0.5, 0.5, 0.3744], ["Si", 0.6667, 0.8333, 0.3744], ["Si", 0.5, 1.0, 0.3744], ["Si", 0.6667, 0.3333, 0.3744], ["Si", 0.8333, 0.6667, 0.3744], ["Si", 0.8333, 0.1667, 0.3744], ["C", 0.1667, 0.6667, 0.3608], ["C", 0.3333, 0.0, 0.3608], ["C", 0.1667, 0.1667, 0.3608], ["C", 0.3333, 0.5, 0.3608], ["C", 0.5, 0.8333, 0.3608], ["C", 0.5, 0.3333, 0.3608], ["C", 0.6667, 0.6667, 0.3608], ["C", 0.8333, 0.0, 0.3608], ["C", 0.6667, 0.1667, 0.3608], ["C", 0.8333, 0.5, 0.3608], ["C", 0.0, 0.8333, 0.3608], ["C", 0.0, 0.3333, 0.3608], ["H", 0.1667, 0.6667, 0.3377], ["H", 0.3333, 0.0, 0.3377], ["H", 0.1667, 0.1667, 0.3377], ["H", 0.3333, 0.5, 0.3377], ["H", 0.5, 0.8333, 0.3377], ["H", 0.5, 0.3333, 0.3377], ["H", 0.6667, 0.6667, 0.3377], ["H", 0.8333, 0.0, 0.3377], ["H", 0.6667, 0.1667, 0.3377], ["H", 0.8333, 0.5, 0.3377], ["H", 0.0, 0.8333, 0.3377], ["H", 0.0, 0.3333, 0.3377], ["Si", 0.0006, 0.5043, 0.0019], ["Si", 0.1624, 0.8332, 0.002], ["Si", 0.9968, 0.9971, 0.0019], ["Si", 0.1617, 0.3326, 0.0006], ["Si", 0.3335, 0.6749, 0.0002], ["Si", 0.3255, 0.1711, 1.0], ["Si", 0.4973, 0.5114, 0.9973], ["Si", 0.6654, 0.8404, 0.9992], ["Si", 0.4983, 0.0157, 0.9979], ["Si", 0.6678, 0.345, 0.0003], ["Si", 0.8322, 0.6714, 0.0022], ["Si", 0.8328, 0.1729, 0.9978], ["C", 0.1667, 0.6711, 0.0149], ["C", 0.3292, 0.0039, 0.0126], ["C", 0.1623, 0.1677, 0.0148], ["C", 0.3295, 0.5033, 0.0129], ["C", 0.4997, 0.8448, 0.0126], ["C", 0.4961, 0.3392, 0.0119], ["C", 0.6647, 0.6715, 0.0135], ["C", 0.8328, 0.0057, 0.0127], ["C", 0.6668, 0.1744, 0.0122], ["C", 0.834, 0.5051, 0.0145], ["C", 0.9993, 0.8346, 0.0156], ["C", 0.9974, 0.3356, 0.0135], ["Si", 0.1671, 0.6675, 0.0551], ["Si", 0.333, 0.0005, 0.0543], ["Si", 0.1663, 0.167, 0.055], ["Si", 0.333, 0.5005, 0.0539], ["Si", 0.5002, 0.836, 0.0538], ["Si", 0.4991, 0.3349, 0.0537], ["Si", 0.6656, 0.6672, 0.0542], ["Si", 0.8329, 0.0012, 0.0539], ["Si", 0.6667, 0.1674, 0.0537], ["Si", 0.8332, 0.5005, 0.055], ["Si", 0.0001, 0.8335, 0.0556], ["Si", 0.9994, 0.3332, 0.0544], ["C", 0.1667, 0.5, 0.0679], ["C", 0.3333, 0.8333, 0.0679], ["C", 0.1667, 1.0, 0.0679], ["C", 0.3333, 0.3333, 0.0679], ["C", 0.5, 0.6667, 0.0679], ["C", 0.5, 0.1667, 0.0679], ["C", 0.6667, 0.5, 0.0679], ["C", 0.8333, 0.8333, 0.0679], ["C", 0.6667, 1.0, 0.0679], ["C", 0.8333, 0.3333, 0.0679], ["C", 0.0, 0.6667, 0.0679], ["C", 0.0, 0.1667, 0.0679], ["Si", 0.1667, 0.5, 0.1088], ["Si", 0.3333, 0.8333, 0.1088], ["Si", 0.1667, 1.0, 0.1088], ["Si", 0.3333, 0.3333, 0.1088], ["Si", 0.5, 0.6667, 0.1088], ["Si", 0.5, 0.1667, 0.1088], ["Si", 0.6667, 0.5, 0.1088], ["Si", 0.8333, 0.8333, 0.1088], ["Si", 0.6667, 1.0, 0.1088], ["Si", 0.8333, 0.3333, 0.1088], ["Si", 0.0, 0.6667, 0.1088], ["Si", 0.0, 0.1667, 0.1088], ["C", 0.1667, 0.6667, 0.1224], ["C", 0.3333, 0.0, 0.1224], ["C", 0.1667, 0.1667, 0.1224], ["C", 0.3333, 0.5, 0.1224], ["C", 0.5, 0.8333, 0.1224], ["C", 0.5, 0.3333, 0.1224], ["C", 0.6667, 0.6667, 0.1224], ["C", 0.8333, 0.0, 0.1224], ["C", 0.6667, 0.1667, 0.1224], ["C", 0.8333, 0.5, 0.1224], ["C", 0.0, 0.8333, 0.1224], ["C", 0.0, 0.3333, 0.1224], ["Si", 0.1667, 0.6667, 0.1632], ["Si", 0.3333, 0.0, 0.1632], ["Si", 0.1667, 0.1667, 0.1632], ["Si", 0.3333, 0.5, 0.1632], ["Si", 0.5, 0.8333, 0.1632], ["Si", 0.5, 0.3333, 0.1632], ["Si", 0.6667, 0.6667, 0.1632], ["Si", 0.8333, 0.0, 0.1632], ["Si", 0.6667, 0.1667, 0.1632], ["Si", 0.8333, 0.5, 0.1632], ["Si", 0.0, 0.8333, 0.1632], ["Si", 0.0, 0.3333, 0.1632], ["C", 1.0, 0.5, 0.1767], ["C", 0.1667, 0.8333, 0.1767], ["C", 0.0, 0.0, 0.1767], ["C", 0.1667, 0.3333, 0.1767], ["C", 0.3333, 0.6667, 0.1767], ["C", 0.3333, 0.1667, 0.1767], ["C", 0.5, 0.5, 0.1767], ["C", 0.6667, 0.8333, 0.1767], ["C", 0.5, 1.0, 0.1767], ["C", 0.6667, 0.3333, 0.1767], ["C", 0.8333, 0.6667, 0.1767], ["C", 0.8333, 0.1667, 0.1767], ["Si", 1.0, 0.5, 0.2176], ["Si", 0.1667, 0.8333, 0.2176], ["Si", 0.0, 0.0, 0.2176], ["Si", 0.1667, 0.3333, 0.2176], ["Si", 0.3333, 0.6667, 0.2176], ["Si", 0.3333, 0.1667, 0.2176], ["Si", 0.5, 0.5, 0.2176], ["Si", 0.6667, 0.8333, 0.2176], ["Si", 0.5, 1.0, 0.2176], ["Si", 0.6667, 0.3333, 0.2176], ["Si", 0.8333, 0.6667, 0.2176], ["Si", 0.8333, 0.1667, 0.2176], ["C", 0.1667, 0.6667, 0.2312], ["C", 0.3333, 0.0, 0.2312], ["C", 0.1667, 0.1667, 0.2312], ["C", 0.3333, 0.5, 0.2312], ["C", 0.5, 0.8333, 0.2312], ["C", 0.5, 0.3333, 0.2312], ["C", 0.6667, 0.6667, 0.2312], ["C", 0.8333, 0.0, 0.2312], ["C", 0.6667, 0.1667, 0.2312], ["C", 0.8333, 0.5, 0.2312], ["C", 0.0, 0.8333, 0.2312], ["C", 0.0, 0.3333, 0.2312], ["H", 0.1667, 0.6667, 0.2543], ["H", 0.3333, 0.0, 0.2543], ["H", 0.1667, 0.1667, 0.2543], ["H", 0.3333, 0.5, 0.2543], ["H", 0.5, 0.8333, 0.2543], ["H", 0.5, 0.3333, 0.2543], ["H", 0.6667, 0.6667, 0.2543], ["H", 0.8333, 0.0, 0.2543], ["H", 0.6667, 0.1667, 0.2543], ["H", 0.8333, 0.5, 0.2543], ["H", 0.0, 0.8333, 0.2543], ["H", 0.0, 0.3333, 0.2543], ["O", 0.3602, 0.7951, 0.6794], ["Al", 0.167, 0.4915, 0.901], ["Si", 0.4967, 0.3521, 0.6416], ["O", 0.0232, 0.6934, 0.7614], ["O", 0.7248, 0.5624, 0.9199], ["O", 0.7854, 0.5884, 0.7238], ["O", 0.4973, 0.2573, 0.7284], ["Si", 0.9882, 0.8222, 0.9499], ["O", 0.002, 0.8626, 0.8417], ["N", 0.7904, 0.0824, 0.8985], ["O", 0.3051, 0.6399, 0.7324], ["O", 0.7658, 0.3349, 0.9166], ["O", 0.2656, 0.9352, 0.863], ["N", 0.5452, 0.524, 0.6282], ["N", 0.8038, 0.8462, 0.8791], ["N", 0.0983, 0.3784, 0.7545], ["Si", 0.9179, 0.9458, 0.8521], ["Si", 0.9835, 0.1568, 0.8942], ["O", 0.6801, 0.3761, 0.9658], ["Al", 0.863, 0.5235, 0.7495], ["O", 0.1411, 0.2917, 0.9656], ["Al", 0.9757, 0.8336, 0.7541], ["Si", 0.4346, 0.3397, 0.7475], ["O", 0.8094, 0.1306, 0.6282], ["O", 0.6157, 0.9245, 0.8584], ["N", 0.2369, 0.0854, 0.82], ["O", 0.4885, 0.9809, 0.6277], ["Al", 0.4078, 0.697, 0.7011], ["O", 0.7871, 0.7435, 0.7669], ["Al", 0.6215, 0.8342, 0.8242], ["O", 0.0419, 0.0156, 0.625], ["O", 0.7301, 0.6766, 0.6747], ["N", 0.9328, 0.8674, 0.7171], ["O", 0.8192, 0.3469, 0.7373], ["Al", 0.4333, 0.6087, 0.8829], ["Al", 0.6256, 0.2239, 0.7406], ["O", 0.8645, 0.0948, 0.7206], ["O", 0.3549, 0.2114, 0.6268], ["Al", 0.9002, 0.1537, 0.8142], ["O", 0.6267, 0.2017, 0.783], ["O", 0.5864, 0.9232, 0.7961], ["N", 0.6057, 0.795, 0.7165], ["Al", 0.8275, 0.6933, 0.8936], ["N", 0.0311, 0.1283, 0.8612], ["O", 0.5684, 0.4557, 0.7668], ["N", 0.7857, 0.229, 0.8309], ["Al", 0.3431, 0.8355, 0.6449], ["N", 0.1701, 0.8204, 0.6299], ["N", 0.0255, 0.5173, 0.6314], ["Si", 0.4272, 0.5415, 0.8135], ["N", 0.6928, 0.8338, 0.6309], ["O", 0.5406, 0.1356, 0.8744], ["O", 0.1427, 0.6216, 0.918], ["N", 0.6172, 0.6244, 0.8191], ["Al", 0.9175, 0.2483, 0.7444], ["O", 0.6347, 0.333, 0.6299], ["Al", 0.2385, 0.6458, 0.8343], ["O", 0.4925, 0.0656, 0.9627], ["O", 0.8562, 0.6911, 0.9674], ["Si", 0.0215, 0.6684, 0.6422], ["O", 0.2573, 0.5927, 0.8696], ["Si", 0.6517, 0.0564, 0.7749], ["Si", 0.1713, 0.9189, 0.8342], ["Al", 0.7275, 0.7358, 0.7297], ["O", 0.5049, 0.2975, 0.9241], ["O", 0.8357, 0.1839, 0.9627], ["O", 0.1383, 0.8035, 0.9636], ["Si", 0.3743, 0.0786, 0.8809], ["Si", 0.678, 0.9774, 0.7131], ["O", 0.6524, 0.8393, 0.9646], ["Al", 0.422, 0.3706, 0.8977], ["O", 0.1634, 0.7678, 0.8204], ["O", 0.0219, 0.5212, 0.9667], ["N", 0.2997, 0.1621, 0.9623], ["N", 0.6137, 0.0484, 0.7389], ["Al", 0.686, 0.1208, 0.8629], ["O", 0.0889, 0.1371, 0.9176], ["Al", 0.8343, 0.2289, 0.927], ["Si", 0.6489, 0.5249, 0.8483], ["Si", 0.1362, 0.1486, 0.9512], ["O", 0.6221, 0.374, 0.8308], ["O", 0.8244, 0.9607, 0.8243], ["N", 0.1597, 0.2011, 0.6875], ["Si", 0.1657, 0.6567, 0.9513], ["O", 0.3295, 0.208, 0.8761], ["O", 0.8329, 0.1425, 0.7772], ["Al", 0.2192, 0.2215, 0.8428], ["O", 0.4249, 0.6894, 0.8272], ["Al", 0.884, 0.7063, 0.6941], ["O", 0.3024, 0.5097, 0.6785], ["O", 0.0105, 0.3191, 0.9048], ["Al", 0.1974, 0.5009, 0.6454], ["N", 0.335, 0.5006, 0.7821], ["O", 0.998, 0.6682, 0.6761], ["O", 0.6692, 0.0119, 0.6786], ["Al", 0.7019, 0.5841, 0.7882], ["O", 0.8527, 0.6745, 0.6269], ["N", 0.536, 0.7613, 0.9079], ["Si", 0.1495, 0.3992, 0.7907], ["O", 0.3299, 0.6678, 0.627], ["N", 0.5378, 0.5184, 0.8746], ["Al", 0.0293, 0.6157, 0.7968], ["Al", 0.9903, 0.051, 0.7019], ["O", 0.3071, 0.2237, 0.7683], ["O", 0.3133, 0.4534, 0.9069], ["Al", 0.0938, 0.1591, 0.6493], ["Si", 0.4128, 0.1306, 0.9422], ["O", 0.4505, 0.3577, 0.6746], ["Si", 0.68, 0.8921, 0.8903], ["O", 0.4947, 0.5418, 0.963], ["N", 0.8245, 0.4947, 0.7916], ["N", 0.0973, 0.2285, 0.8049], ["Si", 0.7596, 0.9975, 0.6511], ["O", 0.3391, 0.0279, 0.9147], ["O", 0.9101, 0.0312, 0.667], ["N", 0.365, 0.4203, 0.726], ["O", 0.983, 0.8011, 0.9163], ["N", 0.1062, 0.5073, 0.8102], ["Si", 0.28, 0.4932, 0.7462], ["Si", 0.3131, 0.3623, 0.6908], ["Si", 0.6859, 0.4098, 0.9316], ["Si", 0.6959, 0.6784, 0.6415], ["N", 0.3276, 0.6864, 0.9633], ["O", 0.0597, 0.9862, 0.7737], ["O", 0.8112, 0.5976, 0.8611], ["N", 0.0122, 0.9817, 0.9648], ["Si", 0.7221, 0.3261, 0.8113], ["Al", 0.502, 0.7013, 0.9461], ["O", 0.3336, 0.4075, 0.8351], ["Si", 0.175, 0.1289, 0.7897], ["N", 0.1616, 0.3304, 0.6298]]}, "structure_after_r2scan": {"lattice_angstrom": [[9.228, 5.328, 0.0], [-9.228, 5.328, 0.0], [0.0, 0.0, 46.292]], "sites_fractional": [["Si", 0.0062, 0.4968, 0.5935], ["Si", 0.1708, 0.832, 0.5926], ["Si", 0.0099, 0.0007, 0.5909], ["Si", 0.1658, 0.3275, 0.5931], ["Si", 0.3355, 0.6646, 0.5908], ["Si", 0.3366, 0.1714, 0.591], ["Si", 0.5075, 0.5041, 0.5909], ["Si", 0.6734, 0.8343, 0.5924], ["Si", 0.4993, 0.9966, 0.5931], ["Si", 0.6638, 0.331, 0.5937], ["Si", 0.8412, 0.6668, 0.5896], ["Si", 0.8308, 0.1588, 0.5931], ["C", 0.1696, 0.665, 0.5777], ["C", 0.3354, 0.0015, 0.5793], ["C", 0.171, 0.1681, 0.5771], ["C", 0.3356, 0.4979, 0.579], ["C", 0.5044, 0.8324, 0.5789], ["C", 0.5041, 0.3356, 0.5775], ["C", 0.6737, 0.6696, 0.5779], ["C", 0.8382, 0.9989, 0.5785], ["C", 0.6667, 0.1655, 0.5802], ["C", 0.8357, 0.4959, 0.5799], ["C", 0.0051, 0.8321, 0.5777], ["C", 0.9983, 0.3283, 0.5796], ["Si", 0.1669, 0.6662, 0.5376], ["Si", 0.3333, 1.0, 0.5381], ["Si", 0.1675, 0.1675, 0.5372], ["Si", 0.3332, 0.499, 0.5379], ["Si", 0.5009, 0.8333, 0.5379], ["Si", 0.5006, 0.3336, 0.5373], ["Si", 0.6679, 0.6677, 0.5372], ["Si", 0.8341, 0.9999, 0.5378], ["Si", 0.6665, 0.1668, 0.5384], ["Si", 0.8336, 0.4984, 0.5381], ["Si", 0.0013, 0.8333, 0.5373], ["Si", 0.9993, 0.3323, 0.5383], ["C", 0.1667, 0.5, 0.5241], ["C", 0.3333, 0.8333, 0.5241], ["C", 0.1667, 1.0, 0.5241], ["C", 0.3333, 0.3333, 0.5241], ["C", 0.5, 0.6667, 0.5241], ["C", 0.5, 0.1667, 0.5241], ["C", 0.6667, 0.5, 0.5241], ["C", 0.8333, 0.8333, 0.5241], ["C", 0.6667, 1.0, 0.5241], ["C", 0.8333, 0.3333, 0.5241], ["C", 0.0, 0.6667, 0.5241], ["C", 0.0, 0.1667, 0.5241], ["Si", 0.1667, 0.5, 0.4832], ["Si", 0.3333, 0.8333, 0.4832], ["Si", 0.1667, 1.0, 0.4832], ["Si", 0.3333, 0.3333, 0.4832], ["Si", 0.5, 0.6667, 0.4832], ["Si", 0.5, 0.1667, 0.4832], ["Si", 0.6667, 0.5, 0.4832], ["Si", 0.8333, 0.8333, 0.4832], ["Si", 0.6667, 1.0, 0.4832], ["Si", 0.8333, 0.3333, 0.4832], ["Si", 0.0, 0.6667, 0.4832], ["Si", 0.0, 0.1667, 0.4832], ["C", 0.1667, 0.6667, 0.4696], ["C", 0.3333, 0.0, 0.4696], ["C", 0.1667, 0.1667, 0.4696], ["C", 0.3333, 0.5, 0.4696], ["C", 0.5, 0.8333, 0.4696], ["C", 0.5, 0.3333, 0.4696], ["C", 0.6667, 0.6667, 0.4696], ["C", 0.8333, 0.0, 0.4696], ["C", 0.6667, 0.1667, 0.4696], ["C", 0.8333, 0.5, 0.4696], ["C", 0.0, 0.8333, 0.4696], ["C", 0.0, 0.3333, 0.4696], ["Si", 0.1667, 0.6667, 0.4288], ["Si", 0.3333, 0.0, 0.4288], ["Si", 0.1667, 0.1667, 0.4288], ["Si", 0.3333, 0.5, 0.4288], ["Si", 0.5, 0.8333, 0.4288], ["Si", 0.5, 0.3333, 0.4288], ["Si", 0.6667, 0.6667, 0.4288], ["Si", 0.8333, 0.0, 0.4288], ["Si", 0.6667, 0.1667, 0.4288], ["Si", 0.8333, 0.5, 0.4288], ["Si", 0.0, 0.8333, 0.4288], ["Si", 0.0, 0.3333, 0.4288], ["C", 1.0, 0.5, 0.4153], ["C", 0.1667, 0.8333, 0.4153], ["C", 0.0, 0.0, 0.4153], ["C", 0.1667, 0.3333, 0.4153], ["C", 0.3333, 0.6667, 0.4153], ["C", 0.3333, 0.1667, 0.4153], ["C", 0.5, 0.5, 0.4153], ["C", 0.6667, 0.8333, 0.4153], ["C", 0.5, 1.0, 0.4153], ["C", 0.6667, 0.3333, 0.4153], ["C", 0.8333, 0.6667, 0.4153], ["C", 0.8333, 0.1667, 0.4153], ["Si", 1.0, 0.5, 0.3744], ["Si", 0.1667, 0.8333, 0.3744], ["Si", 0.0, 0.0, 0.3744], ["Si", 0.1667, 0.3333, 0.3744], ["Si", 0.3333, 0.6667, 0.3744], ["Si", 0.3333, 0.1667, 0.3744], ["Si", 0.5, 0.5, 0.3744], ["Si", 0.6667, 0.8333, 0.3744], ["Si", 0.5, 1.0, 0.3744], ["Si", 0.6667, 0.3333, 0.3744], ["Si", 0.8333, 0.6667, 0.3744], ["Si", 0.8333, 0.1667, 0.3744], ["C", 0.1667, 0.6667, 0.3608], ["C", 0.3333, 0.0, 0.3608], ["C", 0.1667, 0.1667, 0.3608], ["C", 0.3333, 0.5, 0.3608], ["C", 0.5, 0.8333, 0.3608], ["C", 0.5, 0.3333, 0.3608], ["C", 0.6667, 0.6667, 0.3608], ["C", 0.8333, 0.0, 0.3608], ["C", 0.6667, 0.1667, 0.3608], ["C", 0.8333, 0.5, 0.3608], ["C", 0.0, 0.8333, 0.3608], ["C", 0.0, 0.3333, 0.3608], ["H", 0.1667, 0.6667, 0.3377], ["H", 0.3333, 0.0, 0.3377], ["H", 0.1667, 0.1667, 0.3377], ["H", 0.3333, 0.5, 0.3377], ["H", 0.5, 0.8333, 0.3377], ["H", 0.5, 0.3333, 0.3377], ["H", 0.6667, 0.6667, 0.3377], ["H", 0.8333, 0.0, 0.3377], ["H", 0.6667, 0.1667, 0.3377], ["H", 0.8333, 0.5, 0.3377], ["H", 0.0, 0.8333, 0.3377], ["H", 0.0, 0.3333, 0.3377], ["Si", 0.9982, 0.5001, 0.0018], ["Si", 0.1606, 0.8289, 0.0019], ["Si", 0.9942, 0.9923, 0.0015], ["Si", 0.1597, 0.3278, 0.0003], ["Si", 0.3308, 0.6698, 0.0001], ["Si", 0.3247, 0.167, 0.9999], ["Si", 0.4957, 0.5068, 0.9976], ["Si", 0.663, 0.836, 0.999], ["Si", 0.4966, 0.01, 0.9981], ["Si", 0.6658, 0.3399, 0.0002], ["Si", 0.8298, 0.6672, 0.0021], ["Si", 0.8307, 0.1683, 0.9979], ["C", 0.1647, 0.6673, 0.0148], ["C", 0.3276, 0.9999, 0.0126], ["C", 0.1608, 0.1637, 0.0146], ["C", 0.3275, 0.499, 0.0128], ["C", 0.4977, 0.8402, 0.0126], ["C", 0.4952, 0.3356, 0.0118], ["C", 0.6632, 0.6682, 0.0135], ["C", 0.8307, 0.0015, 0.0125], ["C", 0.665, 0.1703, 0.0123], ["C", 0.8318, 0.5012, 0.0143], ["C", 0.9976, 0.8306, 0.0155], ["C", 0.996, 0.332, 0.0133], ["Si", 0.1667, 0.6669, 0.0551], ["Si", 0.3324, 0.9996, 0.0542], ["Si", 0.1659, 0.1662, 0.0548], ["Si", 0.3323, 0.4995, 0.0539], ["Si", 0.4998, 0.8353, 0.0538], ["Si", 0.4989, 0.3342, 0.0536], ["Si", 0.6655, 0.6666, 0.0541], ["Si", 0.8326, 0.0004, 0.0539], ["Si", 0.6666, 0.1668, 0.0537], ["Si", 0.8329, 0.4999, 0.0548], ["Si", 0.9998, 0.8329, 0.0554], ["Si", 0.9992, 0.3326, 0.0543], ["C", 0.1667, 0.5, 0.0679], ["C", 0.3333, 0.8333, 0.0679], ["C", 0.1667, 1.0, 0.0679], ["C", 0.3333, 0.3333, 0.0679], ["C", 0.5, 0.6667, 0.0679], ["C", 0.5, 0.1667, 0.0679], ["C", 0.6667, 0.5, 0.0679], ["C", 0.8333, 0.8333, 0.0679], ["C", 0.6667, 1.0, 0.0679], ["C", 0.8333, 0.3333, 0.0679], ["C", 0.0, 0.6667, 0.0679], ["C", 0.0, 0.1667, 0.0679], ["Si", 0.1667, 0.5, 0.1088], ["Si", 0.3333, 0.8333, 0.1088], ["Si", 0.1667, 1.0, 0.1088], ["Si", 0.3333, 0.3333, 0.1088], ["Si", 0.5, 0.6667, 0.1088], ["Si", 0.5, 0.1667, 0.1088], ["Si", 0.6667, 0.5, 0.1088], ["Si", 0.8333, 0.8333, 0.1088], ["Si", 0.6667, 1.0, 0.1088], ["Si", 0.8333, 0.3333, 0.1088], ["Si", 0.0, 0.6667, 0.1088], ["Si", 0.0, 0.1667, 0.1088], ["C", 0.1667, 0.6667, 0.1224], ["C", 0.3333, 0.0, 0.1224], ["C", 0.1667, 0.1667, 0.1224], ["C", 0.3333, 0.5, 0.1224], ["C", 0.5, 0.8333, 0.1224], ["C", 0.5, 0.3333, 0.1224], ["C", 0.6667, 0.6667, 0.1224], ["C", 0.8333, 0.0, 0.1224], ["C", 0.6667, 0.1667, 0.1224], ["C", 0.8333, 0.5, 0.1224], ["C", 0.0, 0.8333, 0.1224], ["C", 0.0, 0.3333, 0.1224], ["Si", 0.1667, 0.6667, 0.1632], ["Si", 0.3333, 0.0, 0.1632], ["Si", 0.1667, 0.1667, 0.1632], ["Si", 0.3333, 0.5, 0.1632], ["Si", 0.5, 0.8333, 0.1632], ["Si", 0.5, 0.3333, 0.1632], ["Si", 0.6667, 0.6667, 0.1632], ["Si", 0.8333, 0.0, 0.1632], ["Si", 0.6667, 0.1667, 0.1632], ["Si", 0.8333, 0.5, 0.1632], ["Si", 0.0, 0.8333, 0.1632], ["Si", 0.0, 0.3333, 0.1632], ["C", 1.0, 0.5, 0.1767], ["C", 0.1667, 0.8333, 0.1767], ["C", 0.0, 0.0, 0.1767], ["C", 0.1667, 0.3333, 0.1767], ["C", 0.3333, 0.6667, 0.1767], ["C", 0.3333, 0.1667, 0.1767], ["C", 0.5, 0.5, 0.1767], ["C", 0.6667, 0.8333, 0.1767], ["C", 0.5, 1.0, 0.1767], ["C", 0.6667, 0.3333, 0.1767], ["C", 0.8333, 0.6667, 0.1767], ["C", 0.8333, 0.1667, 0.1767], ["Si", 1.0, 0.5, 0.2176], ["Si", 0.1667, 0.8333, 0.2176], ["Si", 0.0, 0.0, 0.2176], ["Si", 0.1667, 0.3333, 0.2176], ["Si", 0.3333, 0.6667, 0.2176], ["Si", 0.3333, 0.1667, 0.2176], ["Si", 0.5, 0.5, 0.2176], ["Si", 0.6667, 0.8333, 0.2176], ["Si", 0.5, 1.0, 0.2176], ["Si", 0.6667, 0.3333, 0.2176], ["Si", 0.8333, 0.6667, 0.2176], ["Si", 0.8333, 0.1667, 0.2176], ["C", 0.1667, 0.6667, 0.2312], ["C", 0.3333, 0.0, 0.2312], ["C", 0.1667, 0.1667, 0.2312], ["C", 0.3333, 0.5, 0.2312], ["C", 0.5, 0.8333, 0.2312], ["C", 0.5, 0.3333, 0.2312], ["C", 0.6667, 0.6667, 0.2312], ["C", 0.8333, 0.0, 0.2312], ["C", 0.6667, 0.1667, 0.2312], ["C", 0.8333, 0.5, 0.2312], ["C", 0.0, 0.8333, 0.2312], ["C", 0.0, 0.3333, 0.2312], ["H", 0.1667, 0.6667, 0.2543], ["H", 0.3333, 0.0, 0.2543], ["H", 0.1667, 0.1667, 0.2543], ["H", 0.3333, 0.5, 0.2543], ["H", 0.5, 0.8333, 0.2543], ["H", 0.5, 0.3333, 0.2543], ["H", 0.6667, 0.6667, 0.2543], ["H", 0.8333, 0.0, 0.2543], ["H", 0.6667, 0.1667, 0.2543], ["H", 0.8333, 0.5, 0.2543], ["H", 0.0, 0.8333, 0.2543], ["H", 0.0, 0.3333, 0.2543], ["O", 0.3522, 0.7785, 0.6794], ["Al", 0.1602, 0.4734, 0.9016], ["Si", 0.4955, 0.3453, 0.6413], ["O", 0.0137, 0.6673, 0.7611], ["O", 0.7223, 0.5452, 0.9196], ["O", 0.7791, 0.5659, 0.7228], ["O", 0.4842, 0.228, 0.7283], ["Si", 0.9853, 0.8146, 0.9498], ["O", 0.9937, 0.8403, 0.8425], ["N", 0.7847, 0.0614, 0.8991], ["O", 0.2976, 0.6178, 0.7324], ["O", 0.7562, 0.3135, 0.916], ["O", 0.2563, 0.9112, 0.8635], ["N", 0.5442, 0.5169, 0.628], ["N", 0.793, 0.8228, 0.8789], ["N", 0.0916, 0.3548, 0.7547], ["Si", 0.9086, 0.9232, 0.8524], ["Si", 0.9777, 0.1384, 0.8942], ["O", 0.6763, 0.3637, 0.9655], ["Al", 0.8533, 0.5001, 0.7491], ["O", 0.1386, 0.2847, 0.9652], ["Al", 0.9664, 0.8081, 0.7538], ["Si", 0.4236, 0.3125, 0.7475], ["O", 0.8041, 0.1213, 0.6283], ["O", 0.6098, 0.9049, 0.8587], ["N", 0.2277, 0.0604, 0.82], ["O", 0.4838, 0.973, 0.6278], ["Al", 0.3998, 0.6793, 0.7011], ["O", 0.7761, 0.714, 0.7661], ["Al", 0.6121, 0.8124, 0.8246], ["O", 0.0403, 0.0103, 0.6248], ["O", 0.7266, 0.6628, 0.6745], ["N", 0.9248, 0.8473, 0.717], ["O", 0.81, 0.3236, 0.7375], ["Al", 0.4258, 0.5874, 0.8832], ["Al", 0.616, 0.2004, 0.7407], ["O", 0.8577, 0.0737, 0.7208], ["O", 0.3533, 0.2069, 0.6263], ["Al", 0.8914, 0.1292, 0.8144], ["O", 0.6178, 0.1779, 0.7833], ["O", 0.5776, 0.9001, 0.7962], ["N", 0.5981, 0.7752, 0.7156], ["Al", 0.8239, 0.6759, 0.8936], ["N", 0.021, 0.106, 0.8612], ["O", 0.5583, 0.4237, 0.7672], ["N", 0.778, 0.2052, 0.8309], ["Al", 0.3403, 0.8273, 0.6451], ["N", 0.168, 0.8143, 0.6299], ["N", 0.0238, 0.5111, 0.6311], ["Si", 0.4192, 0.5172, 0.8139], ["N", 0.6912, 0.826, 0.6308], ["O", 0.5305, 0.1117, 0.8744], ["O", 0.1376, 0.6067, 0.9179], ["N", 0.6085, 0.5986, 0.8191], ["Al", 0.9094, 0.2258, 0.7446], ["O", 0.6329, 0.3264, 0.6296], ["Al", 0.2295, 0.6215, 0.8345], ["O", 0.489, 0.0546, 0.9627], ["O", 0.8523, 0.6854, 0.9672], ["Si", 0.021, 0.662, 0.6421], ["O", 0.2494, 0.571, 0.8699], ["Si", 0.6438, 0.0338, 0.7751], ["Si", 0.1623, 0.8947, 0.8346], ["Al", 0.7188, 0.7149, 0.729], ["O", 0.4992, 0.2798, 0.9235], ["O", 0.8322, 0.1743, 0.9628], ["O", 0.135, 0.7964, 0.9633], ["Si", 0.3646, 0.0552, 0.8813], ["Si", 0.6712, 0.9574, 0.713], ["O", 0.6483, 0.8322, 0.9645], ["Al", 0.4105, 0.3467, 0.8972], ["O", 0.1532, 0.7438, 0.8206], ["O", 0.0188, 0.5158, 0.9667], ["N", 0.2969, 0.1534, 0.9621], ["N", 0.6064, 0.0261, 0.7392], ["Al", 0.6782, 0.1005, 0.8631], ["O", 0.0896, 0.1275, 0.9173], ["Al", 0.8274, 0.2106, 0.9269], ["Si", 0.6405, 0.5019, 0.8486], ["Si", 0.1347, 0.1416, 0.9511], ["O", 0.6144, 0.35, 0.8312], ["O", 0.8155, 0.9358, 0.8243], ["N", 0.1561, 0.1865, 0.6873], ["Si", 0.1623, 0.6482, 0.951], ["O", 0.3194, 0.1836, 0.8759], ["O", 0.825, 0.1194, 0.7774], ["Al", 0.2083, 0.1971, 0.8424], ["O", 0.4169, 0.6657, 0.8277], ["Al", 0.878, 0.6875, 0.6939], ["O", 0.299, 0.4961, 0.6787], ["O", 0.0021, 0.3013, 0.9041], ["Al", 0.1946, 0.4937, 0.6454], ["N", 0.3276, 0.4771, 0.7824], ["O", 0.998, 0.6585, 0.676], ["O", 0.6642, 0.9977, 0.6788], ["Al", 0.6909, 0.5565, 0.788], ["O", 0.8511, 0.6696, 0.6268], ["N", 0.5276, 0.7412, 0.9079], ["Si", 0.1419, 0.375, 0.7908], ["O", 0.328, 0.6608, 0.627], ["N", 0.528, 0.4951, 0.8745], ["Al", 0.0208, 0.5909, 0.7966], ["Al", 0.9858, 0.0334, 0.7017], ["O", 0.2932, 0.1959, 0.7676], ["O", 0.3042, 0.4315, 0.9069], ["Al", 0.0896, 0.1512, 0.6493], ["Si", 0.4067, 0.1161, 0.9423], ["O", 0.4487, 0.3468, 0.6744], ["Si", 0.6723, 0.8714, 0.8906], ["O", 0.4919, 0.5341, 0.9632], ["N", 0.816, 0.469, 0.7915], ["N", 0.0883, 0.2029, 0.8049], ["Si", 0.7561, 0.9876, 0.651], ["O", 0.3314, 0.0094, 0.9154], ["O", 0.9064, 0.0216, 0.667], ["N", 0.3606, 0.4003, 0.7262], ["O", 0.9786, 0.7886, 0.9162], ["N", 0.0987, 0.4839, 0.8102], ["Si", 0.2737, 0.4716, 0.7463], ["Si", 0.31, 0.3475, 0.6907], ["Si", 0.6798, 0.3917, 0.9312], ["Si", 0.6936, 0.6704, 0.6414], ["N", 0.3244, 0.6797, 0.9631], ["O", 0.048, 0.9574, 0.7743], ["O", 0.803, 0.5749, 0.8614], ["N", 0.0097, 0.975, 0.9643], ["Si", 0.7143, 0.3028, 0.8115], ["Al", 0.4978, 0.6914, 0.9465], ["O", 0.3222, 0.3827, 0.8351], ["Si", 0.1638, 0.1017, 0.7897], ["N", 0.1573, 0.323, 0.6298]]}, "definitions": "The barrier for holes is the channel's valence edge less the insulator's, and that for electrons is the insulator's conduction edge less the channel's. By our own rule, the glass's valence edge passes over one filled level for every 20 anions, which in oxides usually puts it 0.2 to 0.7 eV under the highest, and with nitrogen can put it further. Its conduction edge passes over up to as many empty levels that are spread over fewer than ten atoms.", "run_times": ["r²SCAN and HSE06 on the channel's crystal (8 atoms): 8 s on 16 vCPUs (Intel Xeon).", "melt, quench and vibrations of the glass with PET-MAD, 6 runs (126 atoms): 1,967 to 2,327 s each on 4 vCPUs (Intel Xeon).", "r²SCAN relaxation of the glass in the DFT code, 6 runs (126 atoms): 115 to 253 s each on 16 vCPUs (AMD EPYC, Intel Xeon).", "levels of the glass in the DFT code, once with HSE06 and twice with dielectric-dependent PBE0, 6 runs (126 atoms): 173 to 290 s each on 16 vCPUs (AMD EPYC, Intel Xeon).", "melt and quench of the insulator on the channel with PET-MAD, 10 runs (299 atoms): 778 to 2,802 s each on 16 vCPUs (AMD EPYC, Intel Xeon).", "r²SCAN relaxation of the stack in the DFT code, 10 runs (395 atoms): 157 to 637 s each on 16 vCPUs (AMD EPYC, Intel Xeon)."]}